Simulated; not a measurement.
{"formula": "La8IrSn2", "space_group": "C2/m", "property": "orbital make-up of the electronic states", "method": {"name": "r²SCAN, with Löwdin's projections of the states", "program": "our DFT code", "known_error": "In our tests on 61 crystals, our DFT code and VASP agreed within 0.05 eV on a centre and 1 point on a share nine times in ten, but another choice of orbitals often changes a share by 10 to 60% of itself, and typically moves a centre by 0.1 eV, or by 0.3 for an early metal's d and 0.7 for a metal's p."}, "notes": ["Our DFT code projects the states on free atoms' orbitals, made orthogonal by Löwdin's method, and our own script averages over energy, so counts and shares are approximate.", "A shell's centre is the mean energy of the middle 80% of its filled states, over all its element's atoms, and its marks are the means around their 10% and 90% points. Its count includes its share of the bonds, so a formally empty shell has one too.", "Energies are from the Fermi level, and states are counted down to −12 eV, or −17 for La 5d, Sn 5s and Sn 5p. A shell may have gaps between its marks, so its centre is a mean and needn't be a level. Weight in a distant band can pull a mark far out, and the centre too.", "Densities of states are of both spins, and are converged to about 5%, except beside narrow peaks and in dips. Those at the Fermi level are averaged over about 0.1 eV, so beside a steep edge they take in its tail.", "The rest of the states lies in shells that aren't named, such as most elements' outer s, or in no orbital, as between the atoms. Most metals' empty p shells aren't projected on, so their neighbours' counts and shares take in part of that weight.", "The d shell of La is wide enough to take in part of the neighbours' states, so its weight in the filled states and at the Fermi level can be too high.", "The f shell of La is empty in the free atom, so its count is mixed in from other states, and its weight in the filled states and at the Fermi level depends much on the projection.", "These states are calculated without spin–orbit coupling, which would split Ir 5d and Sn 5p."], "caution": "The crystal's structure or ground state is in some doubt; see the notes after the results.", "structure": {"cell": {"a": 19.675, "b": 5.465, "c": 6.977, "beta": 109.71}, "sites": [["La", "4i", 0.0873, 0, 0.7492], ["La", "4i", 0.1466, 0, 0.3235], ["La", "4i", 0.2795, 0, 0.8564], ["La", "4i", 0.4916, 0, 0.7721], ["Ir", "2a", 0, 0, 0], ["Sn", "4i", 0.3298, 0, 0.3712]], "relaxed_in": "r²SCAN", "starting_structure": "a calculated one from the Alexandria database"}, "values": {"filled_shells": {"La 5d": {"electrons_per_atom": 2.2, "centre_eV": -1.47, "lower_mark_eV": -4.0, "upper_mark_eV": -0.2}, "La 4f": {"electrons_per_atom": 0.1, "centre_eV": -1.29, "lower_mark_eV": -3.2, "upper_mark_eV": -0.1}, "Ir 5d": {"electrons_per_atom": 7.9, "centre_eV": -2.88, "lower_mark_eV": -3.2, "upper_mark_eV": -2.0}, "Sn 5s": {"electrons_per_atom": 1.3, "centre_eV": -7.18, "lower_mark_eV": -7.4, "upper_mark_eV": -6.8}, "Sn 5p": {"electrons_per_atom": 2.8, "centre_eV": -1.93, "lower_mark_eV": -2.7, "upper_mark_eV": -1.0}}, "states_at_the_fermi_level_per_eV_per_atom": 1.03, "mean_states_per_eV_per_atom_in_ranges_from_the_fermi_level": {"−1.5 to 0 eV": 0.83, "−0.3 to 0 eV": 1.03, "0 to 0.3 eV": 1.11, "0 to 1.5 eV": 1.46}, "shares_at_the_fermi_level_percent": {"La 5d": 75, "La 4f": 8, "Ir 5d": 3, "Sn 5p": 3, "the rest": 10}, "states_at_the_fermi_level_per_eV_per_atom_of_its_element": {"La 5d": 1.06, "La 4f": 0.11, "Ir 5d": 0.38, "Sn 5s": 0.021, "Sn 5p": 0.18}}, "ground_state": {"method": "r²SCAN", "program": "our DFT code", "energy_above_hull_meV_per_atom": 64, "magnetic_order": "ferromagnetic", "kind_of_order_is_decided_in_this_method": false}, "notes_on_the_results": {"notes": ["Within 1.5 eV of the Fermi level the density of states, per eV and atom and averaged over about 0.1 eV, is highest (2.67) at the upper end of that range. Within 1.5 eV of the Fermi level it is lowest (0.23) at −1.30 eV.", "The remaining notes are on the crystal's structure and ground state.", "The magnetic order is undecided, since the lowest states are too close to rank with confidence. DFT often gives a metal weak moments that the real one lacks, so this one's may not be real."]}, "run_times": {"this_property": ["Our DFT code, r²SCAN single point with density of states, 2 runs (11 atoms, 1,690-point k-mesh for the density of states, spin-polarised): 4.3 min (294 k-points) and 7.8 min (800 k-points) on 16 vCPUs (AMD EPYC)."]}}